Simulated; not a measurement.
{"formula": "Ag2SnSbS4", "space_group": "Pmn2_1", "property": "plasma frequency and Fermi velocity", "method": {"name": "r²SCAN+rVV10", "program": "The DFT code and BoltzTraP2 26.3.1", "known_error": "In our tests on 28 metals, its plasma frequencies missed the measured ones by 13% in the median and were mostly too high, most of all in the magnets Fe and FeSn, at 1.7 and 2.6 times the measured."}, "notes": ["BoltzTraP2 interpolated the bands from 122 irreducible k-points. The sums over the Fermi surface are at 300 K, without spin–orbit coupling. The plasma frequency is Drude's, unscreened. All electrons are taken to have one mean free path λ, which isn't calculated. Correlations that make electrons heavier are left out."], "caution": "The crystal's structure or ground state is in some doubt; see the notes after the results.", "structure": {"cell": {"a": 10.796, "b": 5.54, "c": 5.574}, "sites": [["Ag", "4b", 0.2503, 0.2387, 0], ["Sn", "2a", 0, 0.259, 0.5183], ["Sb", "2a", 0, 0.742, 0.0093], ["S", "2a", 0, 0.2881, 0.0314], ["S", "2a", 0, 0.7591, 0.5586], ["S", "4b", 0.2507, 0.2517, 0.5168]], "relaxed_in": "r²SCAN+rVV10", "starting_structure": "a calculated one from the Alexandria database"}, "values": {"plasma_frequency_eV": 3.29, "rms_fermi_velocity_1e5_m_per_s": 4.48, "resistivity_times_mean_free_path_1e-16_ohm_m2": 21.7, "lowest_plasma_frequency_eV": 2.95, "highest_plasma_frequency_eV": 3.71, "resistivity_times_mean_free_path_along_best_axis_1e-16_ohm_m2": 18.7, "resistivity_times_mean_free_path_along_worst_axis_1e-16_ohm_m2": 25.3}, "ground_state": {"method": "r²SCAN+rVV10", "program": "dft", "energy_above_hull_meV_per_atom": 93, "magnetic_order": "none"}, "notes_on_the_results": {"notes": ["The plasma frequency is 3.71 eV along a, 3.14 along b and 2.95 along c, with a root mean square of 3.29. On their own k-mesh, these sums have 0.43 states per eV and atom at the Fermi level.", "The resistivity times λ is 18.7 × 10⁻¹⁶ Ω m² along a, 22.0 along b and 25.3 along c, with a harmonic mean of 21.7.", "The remaining notes are on the crystal's structure and ground state.", "The crystal's relaxation moved far from the starting structure.", "Started from a learned potential's guess instead, DFT relaxes the crystal into another form, with space group Pmn2_1 and 22.80 Å³ per atom, which is 4 meV per atom lower."]}, "run_times": {"this_property": ["r²SCAN+rVV10 single point with band energies, 3 runs (16 atoms, 144 k-points): from 18 s (bands at 50 k-points) to 63 s (bands at 320 k-points) on 16 vCPUs (AMD EPYC), summing to 1.8 min.", "BoltzTraP2, band interpolation and Boltzmann transport, 2 runs (16 atoms, 8 bands): 4 s (50 irreducible k-points) and 5 s (122 irreducible k-points) on 4 vCPUs (AMD EPYC).", "Together these used 29 vCPU-minutes."]}}